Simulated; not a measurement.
{"formula": "RaSnS2", "space_group": "P2_1/c", "property": "Mössbauer parameters", "of": {"nucleus": "119Sn"}, "method": {"name": "r²SCAN+rVV10", "program": "dft", "known_error": "In our tests its isomer shifts missed 27 measured ones by 0.12 mm/s on average, and its splittings were typically a quarter off, and too large for tin(II)."}, "notes": ["The parameters are for atoms at rest. Velocities are for the γ ray of 23.87 keV. The splitting has the sign of eQVzz, for the excited level's tabulated quadrupole moment Q of −132 mb (Stone, IAEA, INDC(NDS)-0833, 2021).", "The isomer shift is against CaSnO₃ or SnO₂, from the density at the nucleus by a straight line that is fitted to the measured shifts of 27 sites. How well it ranks similar crystals hasn't been tested.", "Spin–orbit coupling is left out, which can move the gradients at and beside Sn. In our tests it moved some heavy elements' by next to nothing, and Bi's in Bi₂Se₃ by over half.", "The remaining notes are on the crystal's structure and ground state.", "Nearly all the compounds of Ra from which the hull is built are copies of like elements' compounds, so a missing competing phase is likelier than usual.", "The gap in r²SCAN+rVV10 is typically 20 to 30% too narrow, by our tests."], "values": {"sites": {"Sn": {"isomer_shift_mm_per_s": 2.8, "quadrupole_splitting_mm_per_s": 1.63, "Vzz_1e21_V_per_m2": -19.3, "asymmetry": 0.34, "Vzz_axis": "at 43° to its shortest bond (to S)"}}}, "structure": {"cell": {"a": 6.184, "b": 12.432, "c": 6.422, "beta": 97.46}, "sites": [["Ra", "4e", 0.0659, 0.1185, 0.2585], ["Sn", "4e", 0.4506, 0.6335, 0.6975], ["S", "4e", 0.1404, 0.1252, 0.7662], ["S", "4e", 0.4159, 0.6655, 0.0927]], "relaxed_in": "r²SCAN+rVV10", "starting_structure": "a guess, made by putting other elements into another crystal's structure, with its cell estimated from like compounds, by learned potentials and a fit to DFT's volumes"}, "ground_state": {"method": "r²SCAN+rVV10", "program": "dft", "energy_above_hull_meV_per_atom": 0, "magnetic_order": "none"}, "notes_on_the_results": {"notes": ["By Löwdin's projections, Sn's valence shell holds 1.60 s and 1.89 p electrons, of which the p orbital along the axis of Vzz holds 0.80 electrons, and the two across it 0.54 each on average. These counts move charge from anions to cations, so they compare only between sites with like neighbours, and to about 0.03 electron. In our tests such counts followed large changes of a gradient, but not always those of about 10%. In a few test crystals an s electron was worth about +3.6 mm/s of shift, and a p electron −0.4."]}, "run_times": {"this_property": ["r²SCAN+rVV10 single point with electric field gradients (16 atoms, 84 k-points): 22 s on 16 vCPUs (Intel Xeon).", "r²SCAN+rVV10 single point (16 atoms, 84 k-points): 36 s on 16 vCPUs (Intel Xeon).", "Together these used 15 vCPU-minutes."]}}